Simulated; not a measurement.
{"formula": "Ca2CuScO3Se", "space_group": "P4/nmm", "property": "elastic stiffness", "method": {"name": "r²SCAN, from the stresses under small strains with the atoms relaxed, at 0 K", "program": "dft", "known_error": "In our tests of r²SCAN on semiconductors and insulators without moments, the bulk modulus was typically 6% from the measured one (167 crystals), and the shear modulus 4%, mostly too high (57)."}, "notes": ["The remaining notes are on the crystal's structure and ground state.", "r²SCAN puts Cu's and Ag's filled d levels too high, so such a compound's gap is typically 0.8 to 1.5 eV too narrow, and can close."], "caution": "Some of these results are doubtful; see the notes after them.", "structure": {"origin_choice": 2, "cell": {"a": 3.996, "c": 15.088}, "sites": [["Ca", "2c", 0.25, 0.25, 0.1944], ["Ca", "2c", 0.25, 0.25, 0.4166], ["Cu", "2a", 0.75, 0.25, 0], ["Sc", "2c", 0.25, 0.25, 0.6918], ["O", "2c", 0.25, 0.25, 0.5609], ["O", "4f", 0.75, 0.25, 0.2868], ["Se", "2c", 0.25, 0.25, 0.9002]], "relaxed_in": "r²SCAN", "starting_structure": "a calculated one from the Open Quantum Materials Database"}, "values": {"bulk_modulus_GPa": null, "shear_modulus_GPa": null, "young_modulus_GPa": null, "poisson_ratio": null, "elastically_stable": null, "elastic_constants_GPa": null, "density_g_per_cm3": 4.35}, "ground_state": {"method": "r²SCAN", "program": "dft", "energy_above_hull_meV_per_atom": 87, "magnetic_order": "none"}, "notes_on_the_results": {"notes": ["A strain of about 1% moves atoms by up to 0.30 Å, and that cell ends about 3 meV per atom below the relaxed crystal. So the crystal is unstable, or only a small barrier keeps it from a lower structure, and there are no reliable elastic constants. Atoms of the site Ca2, counting that element's sites in the structure's order, move furthest, one of them roughly along a, under the strain ε₂ = +1%, ε₅ = −1.5% (x along a and y in the plane of a and b).", "A linear fit to the stresses all the same gives, in GPa, C₁₁ = 170, C₁₂ = 72.8, C₁₃ = 56.3, C₃₃ = 138, C₄₄ = 29.8, C₆₆ = 59.1 (atoms relaxed under strains of about 1%, x along a and y in the plane of a and b). Hill's mean of those gives a bulk modulus of 93.5 GPa and a shear modulus of 41.6 GPa. These numbers may be far off, and don't count as results.", "That fit includes the lower structure's stress, so its numbers aren't this crystal's."]}, "run_times": {"this_property": ["r²SCAN relaxation in a fixed cell for the elastic constants, 4 runs (16 atoms, 72 k-points): from 17 s (5 steps) to 33 s (10 steps) on 16 vCPUs (AMD EPYC), summing to 1.7 min."]}}